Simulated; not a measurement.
{"reaction": "[Ag(C₃H₃O₄)(H₂O)₃] ⇌ [Ag(C₃H₂O₄)(H₂O)]⁻ + 2 H₂O + H⁺", "what": "Loss of a proton from Ag(I) with 1 × malonate, at a net charge of 0", "ligand": {"name": "malonate", "as_a_neutral_molecule": "C₃H₄O₄", "SMILES_without_its_movable_protons,_and_with_its_donors_numbered": "[O-:1]C(=[O:2])CC([O-:3])=[O:4]"}, "about": "An equilibrium in water at 25 °C and infinite dilution, of the sort that decides what wet etches, cleans and polishes dissolve and keep in solution. A complex here has one central atom, and is given in its lowest form found, with whatever number of bound waters that has. Ions and ligands are crossed to fill series, so many of these species would really precipitate, polymerise or react further, or form too slowly to be seen, and none of that is considered.", "series": ["Loss of a proton from M(I) with 1 × malonate, at a net charge of 0", "Loss of a proton from Ag(I) with 1 × L, at a net charge of 0", "Loss of a proton from Ag(I) with n × malonate, at a net charge of +2 − 2n", "Loss of a proton from Ag(I) with 1 × malonate, at a net charge of q"], "method": {"solvent": "There are two models of the water, both inside a continuum. The fuller one gives each solute 12 explicit outer waters, beyond any that are bound to its centre. The other has no outer waters. The continuum has no hydrogen bonds, and hydrates small or highly charged ions too weakly, so without outer waters a reaction that neutralises charge is often too favourable by many powers of ten.", "structures": "The learned potential OrbMol-v2, with a cheap continuum and corrections from DFT, searched the number of bound waters, the donors, the protons' places, the shape and the conformation. The lowest forms were then relaxed in B3LYP-D4 by PySCF, in C-PCM water with SMD's radii, with def2-SVP on H to F, def2-TZVP on heavier atoms (less the main groups' f functions), and diffuse functions on N, chalcogens and halogens. They were ranked by their free energy in ωB97M-V, the main method, less 8 kJ/mol for each bound water, which is our estimate of its gain from outer waters. The lowest was given outer waters, as were any close second and any likely form with one or two more bound waters, which may last only among outer ones. The lowest of those was then taken, by that method and the potential's vibrations, or by DFT's own where those were in doubt. It's used in every method. The model with no outer waters uses the form from which that cluster was begun, which needn't be its own lowest. Except under its clusters, a species is described below as it is with no outer waters.", "outer_waters": "The learned potential searched about 250 arrangements of the outer waters on that form, and B3LYP-D4 relaxed the whole of the likeliest cluster in which the solute keeps its protons and ligands. Its vibrations are from one-sided differences of DFT's forces, less the potential's estimate of their anharmonic error. A solute X has the chemical potential of X(H₂O)₁₂, less that of (H₂O)₁₂ at a twelfth of the liquid's concentration. One minimum so stands for the liquid's many arrangements. Bound waters may come off as it relaxes, which leaves more than 12 outer ones, and those further ones are subtracted at water's own chemical potential. The solute's conformation isn't searched again among the waters, so it may keep an inner hydrogen bond that they would really open. A free ligand, or an ion with only water's ligands, usually has the mean of two or three independent searches. Any CCSD(T) value with outer waters is ωB97M-V's, plus what CCSD(T) changes in the reaction without them, in which each proton is for this counted as H₃O⁺ less H₂O. There is none if a species has another form among the waters.", "free_energies": "All methods share the terms for nuclear motion: a rigid rotor with B3LYP-D4's unscaled harmonic vibrations, from differences of its forces, with Grimme's free-rotor entropy for modes under about 100 cm⁻¹. Small imaginary wavenumbers, which waters' nearly free turns often give, count as real. The terms include the spin's multiplicity and the symmetry number, which for a complex and its clusters is that of its donors on the nearest ideal polyhedron, halved if it's chiral and its ligand isn't. A linear complex has the whole molecule's, if that is larger. Other forms, conformers and orbital degeneracy aren't counted. Solutes are at 1 mol/L, and water is the pure liquid.", "energies": "Final energies are single points by PySCF, in the def2-TZVPD basis with density fitting, in SMD's continuum of water at 25 °C, with SMD18's radii for Br and I and at least 2 Å for each metal. Elements past Kr have def2's scalar-relativistic core potentials, and there is no other relativity, no spin–orbit coupling and no counterpoise correction. The second continuum is C-PCM, with 1.2 times the van der Waals radii (1.32 Å for H, and at least 2.4 Å for metals) and no surface tensions. The values in a vacuum are on the same structures. There most ions with two or more negative charges don't bind their last electrons, which only the basis holds in. CCSD(T) is a composite estimate of its basis limit in a vacuum, with ωB97M-V's solvation energy added: Hartree–Fock in quadruple zeta, MP2's correlation extrapolated from triple and quadruple zeta (both by PySCF), and Psi4's DLPNO-CCSD(T) less its local MP2 in triple zeta, with its normal cut-offs, but for a tight one on pairs and looser ones on triples. The bases are jun-cc-pV(n+d)Z for H, B to F and Al to Cl, cc-pwCVnZ for the d block, and aug-cc-pwCVnZ less its highest diffuse shell for the heavier p block, with core potentials from Cu on. The d block's outer cores and the heavier p block's d shells are correlated, and other cores are frozen. On 14 small reactions of ours, the local approximation was 0.014 eV (0.6% of their mean size) from canonical CCSD(T) on average, and at most 0.04 eV (3%), and bound every complex a little too weakly.", "water": "With outer waters, a water molecule's chemical potential is the step from (H₂O)₁₂ to (H₂O)₁₃, by the means of about 16 searches of each. Without them, it's that of one molecule in the continuum, at 55.34 mol/L.", "protons": "With outer waters, the proton's chemical potential is calculated, as the step from (H₂O)₁₂ to H⁺(H₂O)₁₂. Without them it isn't calculated: its hydration free energy is −1112.5 kJ/mol, which Tissandier and colleagues derived from measurements (as given by Kelly, Cramer and Truhlar, J. Phys. Chem. B 111, 408).", "properties": "Charges, spins and Wiberg's bond orders are of ωB97M-V's orbitals in SMD, in intrinsic atomic orbitals that are built on the free atoms' Hartree–Fock orbitals. The frontier levels are that calculation's too, where the lowest empty one is often a diffuse state, and the dipole is about the centre of mass.", "tests": "Of 464 species that were searched again with twice the starts, 13 came out over 14 kJ/mol lower with outer waters, which is 2.5 powers of ten in a constant, and 13 as much higher. The largest fall was 25 kJ/mol. Of 925 searches of outer waters on ions that had several, 1 ended over 25 kJ/mol above their middle one, or the lower of two. Such a stray is left out, but wouldn't be noticed in a complex with a ligand, which nearly always has only one. In 189 reactions with no outer waters, ωB97M-V/def2-QZVPPD was 2.9 kJ/mol from the main method on average (4.2% of their free energies' mean size). In 189 reactions with no outer waters, ωB97M-V by Psi4 was 0.9 kJ/mol from the main method on average (1.3% of their free energies' mean size).", "runs": "The runs below include those on rival forms, whose warnings needn't apply to the forms that are used."}, "results": [{"model": "with 12 outer waters", "equation": "[Ag(C₃H₃O₄)(H₂O)₃] ⇌ [Ag(C₃H₂O₄)(H₂O)]⁻ + 2 H₂O + H⁺", "known_error": "Against 183 pKa values of complexes and oxoacids that were measured, or follow from measured constants, ωB97M-V's values with 12 outer waters were 1.6 powers of ten off on average (26% of their mean size), with a mean error of −0.3. The other methods' average misses were: PBE0-D3(BJ) 2.2, r²SCAN-D4 2.6, CCSD(T) 2.1 (on 81). Between like-charged cases that differ only in the ion or the ligand, the 1548 changes were off by 55% of their measured mean size, and 90% of the 1221 of a power of ten or more had the right sign. Within one oxidation state, the 563 changes were off by 80% of their measured mean size, and 85% of the 362 of a power of ten or more had the right sign. The check of ωB97M-V, whose marks were 2 powers of ten, 50% and 85%, was missed. For the 50 with this case's charges, the mean error was −1.0, with a standard deviation of 2.2. For the 2 with this ion, the mean error was −0.2. Too few have this ligand to give an error for those.", "scatter": "Independent searches of one solute's outer waters scatter by about 6 kJ/mol, which here is a standard deviation of about 1.4 in the value.", "pKa": {"ωB97M-V": 3.1, "PBE0-D3(BJ)": 0.1, "r²SCAN-D4": 0.9}, "agreement": "The 3 methods agree in sign, and span 3.0, or 97% of ωB97M-V's value. They share the structures and the model of the water, whose errors aren't in that spread."}, {"model": "with no outer waters", "equation": "[Ag(C₃H₃O₄)(H₂O)₂] ⇌ [Ag(C₃H₂O₄)(H₂O)₂]⁻ + H⁺", "known_error": "Against 184 pKa values of complexes and oxoacids that were measured, or follow from measured constants, ωB97M-V's values with no outer waters were 3.7 powers of ten off on average (61% of their mean size), with a mean error of −1.6. The other methods' average misses were: PBE0-D3(BJ) 3.7, r²SCAN-D4 3.6, LC-ωPBE-D3(BJ) 3.8, CCSD(T) 4.3 (on 98). Between like-charged cases that differ only in the ion or the ligand, the 1583 changes were off by 91% of their measured mean size, and 87% of the 1256 of a power of ten or more had the right sign. Within one oxidation state, the 564 changes were off by 118% of their measured mean size, and 85% of the 363 of a power of ten or more had the right sign. The check of ωB97M-V, whose marks were 2 powers of ten, 50% and 85%, was missed. For the 51 with this case's charges, the mean error was −1.4, with a standard deviation of 3.9. For the 2 with this ion, the mean error was −2.1. Too few have this ligand to give an error for those.", "pKa": {"ωB97M-V": 7.1, "PBE0-D3(BJ)": 10.6, "r²SCAN-D4": 9.0, "LC-ωPBE-D3(BJ)": 10.3, "CCSD(T)": 9.8}, "agreement": "The 5 methods agree in sign, and span 3.5, or 49% of ωB97M-V's value. They share the structures and the model of the water, whose errors aren't in that spread.", "in_another_continuum": {"ωB97M-V in C-PCM": 9.6}}], "free_energy's_parts_kJ_per_mol": {"ωB97M-V energy in a vacuum": 1422.4, "ωB97M-V SMD solvation": -225.1, "the protons' cited hydration": -1112.5, "B3LYP-D4 nuclear motion, with spin and symmetry": -44.2, "total with no outer waters": 40.6, "ωB97M-V change to the model with outer waters": -22.8, "total with 12 outer waters": 17.8}, "species": [{"species": "[Ag(C₃H₃O₄)(H₂O)₂]", "spin": "singlet", "coordination_number": 3, "shape": "distorted T-shaped", "opposite_each_other": ["H₂O and carboxyl O of C₃H₃O₄"], "bonds_to_the_centre": [{"donor": "carboxyl O of C₃H₃O₄", "B3LYP-D4_lengths_Å": [2.199], "ωB97M-V_bond_orders": [0.2]}, {"donor": "H₂O", "B3LYP-D4_lengths_Å": [2.281, 2.523], "ωB97M-V_bond_orders": [0.14, 0.07]}], "ωB97M-V_charges_e": {"Ag": 0.74, "C₃H₃O₄": -0.86, "H₂O, on average": 0.06}, "the_ligands'_movable_protons_are_on": {"carboxyl O": 1}, "most_positive_proton": {"on": "O", "ωB97M-V_charge_e": 0.432, "B3LYP-D4_bond_length_Å": 0.971}, "ωB97M-V_levels_eV": {"highest filled": -9.645, "lowest empty": 0.403}, "ωB97M-V_dipole_D": 17.22, "ωB97M-V_SMD_solvation_energy_kJ_per_mol": -134.8, "CCSD_T1_diagnostic": 0.015, "B3LYP-D4_zero_point_energy_kJ_per_mol": 292.6, "symmetry_number": 1, "searched": {"relaxations by the learned potential": 220, "constitutions ranked by DFT": 25, "forms that DFT began to relax": 9}, "other_forms": [{"form": "[Ag(C₃H₃O₄)(H₂O)]", "spin": "singlet", "shape": "linear", "donors": {"carboxyl O of C₃H₃O₄": 1, "H₂O": 1}, "the_ligands'_movable_protons_are_on": {"carboxyl O": 1}, "free_energy_above_it_with_no_outer_waters_kJ_per_mol": {"ωB97M-V": -1.4, "PBE0-D3(BJ)": -4.1, "r²SCAN-D4": -0.9, "LC-ωPBE-D3(BJ)": -4.7}}], "B3LYP-D4_harmonic_wavenumbers_cm⁻¹": "42i 18i 13 31 41 57 61 64 85 108 151 174 275 291 315 337 405 425 472 480 516 668 670 753 911 952 964 994 1209 1278 1299 1344 1442 1486 1570 1578 1591 1743 2723 3070 3119 3754 3763 3828 3842", "B3LYP-D4_atoms_Å": "Ag 0.000 0.000 0.000; O 0.199 -5.342 -1.326; C 1.078 -4.963 -2.235; O 1.581 -5.769 -3.005; C 1.447 -3.489 -2.281; C 0.727 -2.539 -1.328; O 1.019 -1.313 -1.440; O -0.097 -2.999 -0.493; H 1.305 -3.135 -3.314; H 2.530 -3.414 -2.090; O -1.053 1.871 0.769; O 0.020 -0.658 2.435; H -0.086 -4.500 -0.815; H -1.659 1.649 1.495; H -1.610 2.301 0.100; H 0.621 -0.074 2.924; H 0.423 -1.538 2.511", "forms_compared_with_outer_waters": {"about": "Each is from its own search, and as DFT left it. Their free energies are by ωB97M-V and the learned potential's vibrations, and are unsure by about 10 kJ/mol. ", "forms": [{"form": "[Ag(C₃H₃O₄)(H₂O)₃]", "spin": "singlet", "shape": "tetrahedral", "donors": {"carboxyl O of C₃H₃O₄": 1, "H₂O": 3}, "the_ligands'_movable_protons_are_on": {"carboxyl O": 1}, "free_energy_kJ_per_mol": 0}, {"form": "[Ag(C₃H₃O₄)(H₂O)₂]", "spin": "singlet", "shape": "T-shaped", "donors": {"carboxyl O of C₃H₃O₄": 1, "H₂O": 2}, "the_ligands'_movable_protons_are_on": {"carboxyl O": 1}, "free_energy_kJ_per_mol": 17}, {"form": "[Ag(C₃H₃O₄)(H₂O)]", "spin": "singlet", "shape": "linear", "donors": {"carboxyl O of C₃H₃O₄": 1, "H₂O": 1}, "the_ligands'_movable_protons_are_on": {"carboxyl O": 1}, "free_energy_kJ_per_mol": 23}]}, "its_clusters_with_outer_waters": [{"its_form_in_this_cluster": {"form": "[Ag(C₃H₃O₄)(H₂O)₃]", "spin": "singlet", "shape": "tetrahedral", "donors": {"carboxyl O of C₃H₃O₄": 1, "H₂O": 3}, "the_ligands'_movable_protons_are_on": {"carboxyl O": 1}}, "hydrogen_bonds_given_to_the_outer_waters": 5, "hydrogen_bonds_taken_from_them": 7, "ωB97M-V_charge_on_them_e": 0.01, "B3LYP-D4_bonds_to_the_centre_Å": {"carboxyl O of C₃H₃O₄": [2.309], "H₂O": [2.341, 2.474, 2.681]}, "ωB97M-V_chemical_potential_less_that_with_no_outer_waters_kJ_per_mol": 6.4}], "the_first_cluster's_B3LYP-D4_atoms_Å": "Ag 0.000 0.000 0.000; O -0.644 -5.258 -1.650; C 0.633 -5.128 -1.970; O 1.377 -6.098 -2.011; C 1.115 -3.733 -2.316; C 0.308 -2.577 -1.734; O 0.911 -1.501 -1.499; O -0.935 -2.763 -1.545; H 1.044 -3.644 -3.417; H 2.176 -3.643 -2.056; O -1.820 1.464 0.162; O -0.737 -0.809 2.447; H -1.042 -4.319 -1.606; H -1.757 1.748 1.107; H -2.630 0.899 0.111; H -0.261 -1.417 3.058; H -1.363 -1.385 1.949; O -2.346 -2.364 0.822; H -1.824 -2.456 -0.005; H -3.050 -1.718 0.593; O -3.885 -0.308 -0.192; H -4.828 -0.087 -0.228; H -3.601 -0.496 -1.128; O 0.425 -2.755 4.074; H -0.032 -3.457 3.560; H 0.007 -2.769 4.948; O 1.143 -7.959 0.119; H 1.232 -7.439 -0.707; H 0.269 -7.675 0.461; O 3.080 -1.882 0.255; H 2.539 -1.724 -0.545; H 2.615 -2.649 0.671; O -1.273 -6.664 0.772; H -1.212 -6.249 -0.112; H -2.131 -7.116 0.785; O -0.933 -4.334 2.241; H -1.547 -3.701 1.815; H -1.114 -5.203 1.817; O -2.719 -0.800 -2.569; H -2.055 -1.442 -2.241; H -2.235 0.053 -2.665; O 2.116 0.493 1.184; H 1.891 0.455 2.126; H 2.551 -0.376 0.985; O -1.472 1.708 -2.612; H -2.000 2.394 -3.049; H -1.584 1.872 -1.652; O -1.417 1.783 2.836; H -1.200 0.816 2.835; H -2.210 1.869 3.386; O 1.652 -4.045 1.113; H 0.751 -4.081 1.499; H 2.080 -4.896 1.362; O 2.851 -6.479 1.679; H 2.763 -6.761 2.601; H 2.256 -7.083 1.166"}, {"species": "[Ag(C₃H₂O₄)(H₂O)₂]⁻", "spin": "singlet", "coordination_number": 4, "shape": "irregular, and nearest to seesaw", "opposite_each_other": ["H₂O and carboxyl O of C₃H₂O₄"], "bonds_to_the_centre": [{"donor": "carboxyl O of C₃H₂O₄", "B3LYP-D4_lengths_Å": [2.213, 2.615], "ωB97M-V_bond_orders": [0.18, 0.05]}, {"donor": "H₂O", "B3LYP-D4_lengths_Å": [2.267, 2.777], "ωB97M-V_bond_orders": [0.15, 0.04]}], "ωB97M-V_charges_e": {"Ag": 0.75, "C₃H₂O₄": -1.79, "H₂O, on average": 0.02}, "most_positive_proton": {"on": "O", "ωB97M-V_charge_e": 0.432, "B3LYP-D4_bond_length_Å": 0.971}, "ωB97M-V_levels_eV": {"highest filled": -9.254, "lowest empty": 0.484}, "ωB97M-V_dipole_D": 17.24, "ωB97M-V_SMD_solvation_energy_kJ_per_mol": -359.9, "CCSD_T1_diagnostic": 0.0157, "B3LYP-D4_zero_point_energy_kJ_per_mol": 263.9, "symmetry_number": 0.5, "searched": {"relaxations by the learned potential": 440, "constitutions ranked by DFT": 32, "forms that DFT began to relax": 15}, "other_forms": [{"form": "[Ag(C₃H₂O₄)(H₂O)₂]⁻", "spin": "singlet", "shape": "T-shaped", "donors": {"carboxyl O of C₃H₂O₄": 1, "H₂O": 2}, "free_energy_above_it_with_no_outer_waters_kJ_per_mol": {"ωB97M-V": 1.5, "PBE0-D3(BJ)": 0.0, "r²SCAN-D4": 0.3, "LC-ωPBE-D3(BJ)": 1.6}}, {"form": "[Ag(C₃H₂O₄)(H₂O)]⁻", "spin": "singlet", "shape": "trigonal planar", "donors": {"carboxyl O of C₃H₂O₄": 2, "H₂O": 1}, "free_energy_above_it_with_no_outer_waters_kJ_per_mol": {"ωB97M-V": -4.0, "PBE0-D3(BJ)": -4.7, "r²SCAN-D4": 0.3, "LC-ωPBE-D3(BJ)": -7.7}}], "B3LYP-D4_harmonic_wavenumbers_cm⁻¹": "48i 24 30 38 50 56 85 94 111 140 192 236 245 292 381 414 433 446 527 575 640 688 766 822 938 964 967 1164 1272 1359 1410 1448 1542 1577 1582 1588 3067 3136 3377 3753 3822 3826", "B3LYP-D4_atoms_Å": "Ag 0.000 0.000 0.000; O 1.032 0.284 1.937; C 0.589 0.707 3.058; O 1.300 0.787 4.084; C -0.869 1.190 3.153; C -1.824 0.388 2.272; O -2.172 0.880 1.160; O -2.172 -0.759 2.682; H -1.184 1.133 4.203; H -0.871 2.247 2.843; O -1.396 -2.334 0.562; O -0.316 -0.148 -2.240; H -2.060 -2.274 -0.141; H -1.191 -0.519 -2.441; H -1.794 -1.845 1.323; H 0.314 -0.762 -2.652", "forms_compared_with_outer_waters": {"about": "Each is from its own search, and as DFT left it. Their free energies are by ωB97M-V and the learned potential's vibrations, and are unsure by about 10 kJ/mol. ", "forms": [{"form": "[Ag(C₃H₂O₄)(H₂O)]⁻", "spin": "singlet", "shape": "T-shaped", "donors": {"carboxyl O of C₃H₂O₄": 2, "H₂O": 1}, "free_energy_kJ_per_mol": 0}, {"form": "[Ag(C₃H₂O₄)(H₂O)₂]⁻", "spin": "singlet", "shape": "T-shaped", "donors": {"carboxyl O of C₃H₂O₄": 1, "H₂O": 2}, "free_energy_kJ_per_mol": 4}]}, "its_clusters_with_outer_waters": [{"its_form_in_this_cluster": {"form": "[Ag(C₃H₂O₄)(H₂O)]⁻", "spin": "singlet", "shape": "T-shaped", "donors": {"carboxyl O of C₃H₂O₄": 2, "H₂O": 1}}, "hydrogen_bonds_given_to_the_outer_waters": 2, "hydrogen_bonds_taken_from_them": 8, "ωB97M-V_charge_on_them_e": -0.36, "B3LYP-D4_bonds_to_the_centre_Å": {"carboxyl O of C₃H₂O₄": [2.184, 2.738], "H₂O": [2.193]}, "ωB97M-V_chemical_potential_less_that_with_no_outer_waters_kJ_per_mol": -23.5}], "the_first_cluster's_B3LYP-D4_atoms_Å": "Ag 0.000 0.000 0.000; O 0.635 0.615 1.997; C 0.051 1.002 3.057; O 0.664 1.563 4.000; C -1.448 0.770 3.254; C -2.168 0.185 2.050; O -2.341 0.952 1.053; O -2.526 -1.023 2.081; H -1.560 0.116 4.130; H -1.892 1.745 3.507; O -2.433 -2.645 -0.137; O 0.115 -0.707 -2.073; H -2.492 -2.149 -0.982; H -0.808 -0.941 -2.363; H -2.532 -1.978 0.585; H 0.642 -1.555 -2.069; O 3.184 1.387 1.369; H 3.372 1.988 2.123; H 2.286 1.048 1.600; O 3.099 2.805 3.787; H 2.216 2.364 3.867; H 2.900 3.750 3.712; O -1.341 3.071 -2.013; H -0.498 2.652 -2.314; H -1.208 3.254 -1.054; O 2.875 2.674 -1.008; H 3.000 2.211 -0.138; H 3.757 2.692 -1.410; O 0.990 1.842 -2.850; H 0.764 0.904 -2.673; H 1.670 2.077 -2.175; O -1.127 3.357 0.752; H -1.597 2.508 0.954; H -1.697 4.054 1.107; O -0.445 -2.719 2.966; H -1.199 -2.131 2.750; H -0.195 -3.098 2.098; O -0.027 -3.737 0.312; H -0.929 -3.366 0.093; H -0.150 -4.697 0.362; O -3.247 1.134 -1.525; H -3.025 0.960 -0.581; H -2.587 1.821 -1.791; O -2.468 -1.191 -2.524; H -2.832 -0.300 -2.242; H -2.894 -1.420 -3.362; O 1.516 -2.959 -1.796; H 0.990 -3.328 -1.039; H 1.418 -3.603 -2.513; O -0.604 2.364 6.295; H 0.115 2.637 6.883; H -0.151 2.069 5.467"}], "run_times": ["a search by a learned potential (OrbMol-v2, with a cheap continuum), with single points and forces by B3LYP-D4 in C-PCM water in PySCF, 3 runs (16 to 20 atoms): 181 to 310 s each on 16 vCPUs (AMD EPYC, Intel Xeon).", "relaxation of the likeliest forms by B3LYP-D4 in C-PCM water, in PySCF, 4 runs (14 to 20 atoms): 338 to 983 s each on 8 vCPUs (AMD EPYC, Intel Xeon).", "a search by a learned potential (OrbMol-v2, with a cheap continuum), with single points by B3LYP-D4 in C-PCM water in PySCF (3 atoms): 18 s on 8 vCPUs (AMD EPYC).", "relaxation of the likeliest forms by B3LYP-D4 in C-PCM water, in PySCF (3 atoms): 17 s on 4 vCPUs (AMD EPYC).", "vibrations by B3LYP-D4 in C-PCM water, in PySCF (3 atoms): 5 s on 4 vCPUs (AMD EPYC).", "def2-TZVPD single points in PySCF, in four functionals in SMD water, and in ωB97M-V also in C-PCM and a vacuum, 12 runs (3 to 17 atoms): 11 to 566 s each on 4 vCPUs (AMD EPYC, Intel Xeon).", "vibrations by B3LYP-D4 in C-PCM water, in PySCF, 6 runs (13 to 17 atoms): 120 to 276 s each on 16 vCPUs (AMD EPYC, Intel Xeon).", "a search for forms with more bound waters by a learned potential (OrbMol-v2, with a cheap continuum), with single points by B3LYP-D4 in C-PCM water in PySCF (20 atoms): 70 s on 8 vCPUs (AMD EPYC).", "a search of outer waters by a learned potential (OrbMol-v2, with a cheap continuum), 5 runs (50 to 56 atoms): 842 to 1,161 s each on 32 vCPUs (AMD EPYC).", "relaxation with outer waters by B3LYP-D4 in C-PCM water, in PySCF, 5 runs (50 to 56 atoms): 918 to 1,406 s each on 16 vCPUs (AMD EPYC, Intel Xeon).", "def2-TZVPD single points in PySCF, in three functionals in SMD water, 4 runs (52 to 56 atoms): 535 to 1,281 s each on 32 vCPUs (AMD EPYC, Intel Xeon).", "def2-TZVPD single points in PySCF, in three functionals in SMD water (50 atoms): 1,053 s on 16 vCPUs (AMD EPYC).", "vibrations with outer waters by B3LYP-D4 in C-PCM water, in PySCF, 5 runs (52 to 56 atoms): 1,579 to 1,816 s each on 32 vCPUs (AMD EPYC, Intel Xeon)."]}